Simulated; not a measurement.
{"formula": "Sc5Au3", "space_group": "P6_3/mcm", "property": "plasma frequency and Fermi velocity", "method": {"name": "r²SCAN", "program": "The DFT code and BoltzTraP2 26.3.1", "known_error": "In our tests on 28 metals, its plasma frequencies missed the measured ones by 13% in the median and were mostly too high, most of all in the magnets Fe and FeSn, at 1.7 and 2.6 times the measured."}, "notes": ["BoltzTraP2 interpolated the bands from 884 irreducible k-points. The sums over the Fermi surface are at 300 K, without spin–orbit coupling. The plasma frequency is Drude's, unscreened. All electrons are taken to have one mean free path λ, which isn't calculated. Correlations that make electrons heavier are left out."], "values": {"plasma_frequency_eV": 1.75, "rms_fermi_velocity_1e5_m_per_s": 1.31, "resistivity_times_mean_free_path_1e-16_ohm_m2": 23.0, "lowest_plasma_frequency_eV": 1.7, "highest_plasma_frequency_eV": 1.86, "resistivity_times_mean_free_path_along_best_axis_1e-16_ohm_m2": 19.8, "resistivity_times_mean_free_path_along_worst_axis_1e-16_ohm_m2": 25.1}, "structure": {"cell": {"a": 8.269, "c": 5.588}, "sites": [["Sc", "4d", "1/3", "2/3", 0], ["Sc", "6g", 0.2428, 0, 0.25], ["Au", "6g", 0.6023, 0, 0.25]], "relaxed_in": "r²SCAN", "starting_structure": "a calculated one from the Alexandria database"}, "ground_state": {"method": "r²SCAN", "program": "dft", "energy_above_hull_meV_per_atom": 62, "magnetic_order": "none"}, "notes_on_the_results": {"notes": ["The plasma frequency is 1.70 eV in the ab plane and 1.86 along c, with a root mean square of 1.75. On their own k-mesh, these sums have 1.40 states per eV and atom at the Fermi level.", "The resistivity times λ is 25.1 × 10⁻¹⁶ Ω m² in the ab plane and 19.8 along c, with a harmonic mean of 23.0."]}, "run_times": {"this_property": ["r²SCAN single point with band energies, 9 runs (16 atoms, 175 k-points): from 8 s (bands at 70 k-points) to 98 s (bands at 884 k-points) on 16 vCPUs, summing to 5.8 min.", "BoltzTraP2, band interpolation and Boltzmann transport, 5 runs (16 atoms, 12 bands): from 3 s (35 irreducible k-points) to 11 s (884 irreducible k-points) on 4 vCPUs (Intel Xeon), summing to 24 s.", "Together these used 95 vCPU-minutes."]}}